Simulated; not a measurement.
{"formula": "LaFe4Sb12", "space_group": "Im-3", "property": "relaxed structure and ground state", "method": {"name": "r²SCAN0", "program": "dft", "in_general": "The crystal is relaxed with density functional theory in a plane-wave PAW code, using r²SCAN0, a hybrid of r²SCAN with a quarter of exact exchange, with spin. DFT starts from a learned potential's guess (PET-MAD or PET-OMat) where that lies near the starting structure, and from the starting structure too where the guess goes far. A few collinear magnetic orders are tried wherever a moment survives, and the relaxation keeps the starting symmetry unless such an order lowers it. All this is at 0 K, for perfectly ordered crystals, without zero-point energy, spin–orbit coupling, a Hubbard U or long-range dispersion forces. Here r²SCAN relaxes each crystal first and searches its magnetic orders. r²SCAN0 then relaxes it again on a coarser k-mesh, and its energy is corrected to the usual mesh by the change that r²SCAN shows between the two. In HSE06, where we tested it, that leaves an error of about 2 meV per atom in an insulator, and up to 20 in a metal. Where both functionals give a crystal no moments and a gap of over 0.15 eV, and r²SCAN shows that the coarser mesh displaces its structure, that is corrected in the same way.", "caveats": ["In a magnetic alloy or element, r²SCAN0 has several states of the d orbitals, and one of lower symmetry may lie below this one. In our tests in HSE06 one did in four of eight such metals, by 0.04 to 0.21 eV per atom. Opposed spins can themselves lower the symmetry and reach such a state, so the difference between the two orders may be off by as much."]}, "notes": ["In a magnetic alloy or element, r²SCAN0 has several states of the d orbitals, and one of lower symmetry may lie below this one. In our tests in HSE06 one did in four of eight such metals, by 0.04 to 0.21 eV per atom. Opposed spins can themselves lower the symmetry and reach such a state, so the difference between the two orders may be off by as much.", "r²SCAN0 began from r²SCAN's result, and ran on a coarser k-mesh. Its energy is corrected to the usual mesh by the change that r²SCAN shows between the two, which in a metal leaves it uncertain by 5 to 20 meV per atom."], "caution": "Some of these results are doubtful; see the notes after them.", "values": {"volume_Å3_per_atom": 23.7, "density_g_per_cm3": 7.51, "formation_energy_eV_per_atom": -0.06, "band_gap_eV": 0.0, "magnetic_order": "antiferromagnetic", "net_spin_moment_μB_per_formula_unit": 0.0, "largest_atomic_spin_moment_μB": 2.48}, "structure": {"cell": {"a": 9.306}, "sites": [["La", "2a", 0, 0, 0], ["Fe", "8c", 0.25, 0.25, 0.25], ["Sb", "24g", 0, 0.1558, 0.3402]], "relaxed_in": "r²SCAN0", "starting_structure": "a calculated one from the Materials Project", "before_relaxation": {"space_group": "Im-3", "cell": {"a": 9.139}, "sites": [["La", "2a", 0, 0, 0], ["Fe", "8c", 0.25, 0.25, 0.25], ["Sb", "24g", 0, 0.1626, 0.3357]]}}, "notes_on_the_results": {"notes": ["Relaxed LaFe₄Sb₁₂: space group Im-3, 17 atoms in the primitive cell, 23.70 Å³ per atom, 7.51 g/cm³", "Neighbours: La has 12 Sb at 3.48 Å [distorted icosahedron]. Fe has 6 Sb at 2.62 Å [octahedron, angles 85 to 95°]. Sb has 2 Fe at 2.62 Å (125° apart), 2 Sb at 2.90 and 2.97 Å and 1 La at 3.48 Å.", "Formation energy: −0.060 eV per atom, from double hcp La (space group P6_3/mmc), ferromagnetic bcc Fe (space group Im-3m) and rhombohedral Sb (space group R-3m).", "Magnetism: antiferromagnetic, with no net moment. Spins are opposed in all of the Fe–Fe pairs at 4.65 Å and in none at 6.58 Å. The spins form alternating (111) layers, 2.7 Å apart. The moments within atomic spheres, whose radii are about 0.4 of each atom's shortest bond and so grow with it, are Fe 2.48 and −2.45 μB. r²SCAN searched the magnetic orders from ten collinear starts, and its best with opposed spins was then relaxed in r²SCAN0, as were parallel spins. In r²SCAN0 it lies 61 meV per Fe below them, give or take 85 on these k-meshes, which is too little to rank them. In r²SCAN itself, the best order with opposed spins lies 16.5 meV per Fe below parallel spins.", "r²SCAN had relaxed the crystal to 22.70 Å³ per atom.", "Band gap (r²SCAN0): none, so it is a metal. The run keeps the crystal's symmetry, so it would miss a gap that needs orbitals or charges to order."]}, "run_times": {"this_calculation": ["r²SCAN single point, 8 runs: from 12 s (17 atoms, 5×5×5 k-mesh, light settings) to 36 s (34 atoms, 2×2×2 k-mesh, spin-polarised) on 4 vCPUs (AMD EPYC), summing to 2.5 min.", "r²SCAN single point, 13 runs (spin-polarised): from 9 s (17 atoms, 5×5×5 k-mesh, light settings) to 31 s (34 atoms, 108 k-points) on 16 vCPUs (AMD EPYC), summing to 4.3 min.", "r²SCAN relaxation, 4 runs (spin-polarised): from 12 s (17 atoms, 5×5×5 k-mesh, 4 steps) to 45 s (34 atoms, 54 k-points, 6 steps) on 16 vCPUs (AMD EPYC), summing to 89 s.", "r²SCAN single point (17 atoms, 5×5×5 k-mesh, spin-polarised, light settings): 31 s on 16 vCPUs (AMD EPYC).", "r²SCAN0 single point, 2 runs (34 atoms, 2×2×2 k-mesh, spin-polarised): 13 to 17 min each on 32 vCPUs.", "r²SCAN0 single point, 4 runs (17 atoms, 16 k-points, spin-polarised): 3.2 to 17 min each on 16 vCPUs, summing to 41 min.", "r²SCAN0 relaxation (34 atoms, 2×2×2 k-mesh, spin-polarised, 6 steps): 38 min on 32 vCPUs (AMD EPYC).", "r²SCAN0 relaxation (17 atoms, 16 k-points, spin-polarised, 5 steps): 10 min on 16 vCPUs (AMD EPYC).", "Together these used 52 vCPU-hours."]}}